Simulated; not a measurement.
{"formula": "Cs2CuNbSe4", "space_group": "Fddd", "property": "Bader charges", "method": {"name": "r²SCAN+rVV10, with Bader's analysis of the density", "program": "our DFT code", "known_error": "In our tests on over 100 crystals, our DFT code's and VASP's mean charges of an element differed by 0.01 e in the median, and by about 0.3 e at most, in perchlorates, where our DFT code's match a calculation with all the electrons."}, "notes": ["A Bader charge is not an oxidation state: in a salt it's usually smaller, and in an alloy it also counts how the atoms share the space.", "Our own script averages the atoms' charges, and gives any maximum of the density on a bond between two like atoms of a non-metal or metalloid to those atoms.", "The remaining notes are on the crystal's structure and ground state.", "r²SCAN+rVV10 puts Cu's and Ag's filled d levels too high, so such a compound's gap is typically 0.6 to 1.1 eV too narrow, and can close."], "values": {"mean_charges_e": {"Cs": 0.81, "Cu": 0.35, "Nb": 1.64, "Se": -0.9}, "mean_basin_volumes_Å3": {"Cs": 38.9, "Cu": 15.0, "Nb": 15.4, "Se": 38.8}}, "structure": {"origin_choice": 2, "cell": {"a": 5.773, "b": 14.454, "c": 25.259}, "sites": [["Cs", "16g", 0.125, 0.125, 0.4461], ["Cu", "8a", 0.125, 0.125, 0.125], ["Nb", "8b", 0.125, 0.125, 0.625], ["Se", "32h", 0.1219, 0.2796, 0.9295]], "relaxed_in": "r²SCAN+rVV10", "starting_structure": "a measured one from the Crystallography Open Database"}, "ground_state": {"method": "r²SCAN+rVV10", "program": "our DFT code", "energy_above_hull_meV_per_atom": 0, "magnetic_order": "none"}, "run_times": {"this_property": ["Our DFT code, r²SCAN+rVV10 single point with Bader charges (16 atoms, 80 k-points): 27 s on 16 vCPUs (AMD EPYC)."]}}